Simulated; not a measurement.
{"formula": "Pr3NbO7", "space_group": "Cmcm", "property": "effective masses", "method": {"name": "r²SCAN without spin–orbit coupling or phonons, as the bare bands' conductivity masses, averaged over each edge's carriers at 300 K", "program": "Our DFT code and BoltzTraP2 26.3.1", "known_error": "We have no test with 4f electrons in the core, and in our tests against HSE06 with spin–orbit coupling, r²SCAN's mean masses were 8% off for the electrons of 12 semiconductors and 13% off for the holes of nine, which were mostly too light."}, "notes": ["A carrier's mass is the harmonic mean over directions.", "The distance to the next band is the least at one k-point, among the states within 0.1 eV of the edge.", "Real 4f levels, which are left out, can lie within the gap, and then take the place of a band edge.", "Values are capped at 50 mₑ. A heavier mass is only rough, and the interpolation's noise can make it far too light.", "Coordinates of k are in the reciprocal axes of the conventional cell.", "The remaining notes are on the crystal's structure and ground state.", "Pr is calculated as trivalent, with its 4f electrons held in the core, so their moment and levels are left out. Its PAW file is pslibrary's, regenerated with an added f projector that was set by agreement with VASP.", "Pr's filled 4f level can really lie above the anions' bands, and narrow the gap greatly.", "The gap in r²SCAN is usually too narrow, unless a real 4f level lies inside it."], "structure": {"cell": {"a": 11.085, "b": 7.532, "c": 7.723}, "sites": [["Pr", "4a", 0, 0, 0], ["Pr", "8g", 0.2245, 0.3009, 0.25], ["Nb", "4b", 0, 0.5, 0], ["O", "4c", 0, 0.4304, 0.25], ["O", "8g", 0.1307, 0.0248, 0.25], ["O", "16h", 0.1253, 0.3147, 0.536]], "relaxed_in": "r²SCAN", "starting_structure": "a calculated one from the Materials Project"}, "values": {"electron_mass_mₑ": 2.8, "electron_masses_by_direction_mₑ": {"along c": 0.98, "along a": 31, "along b": "over 50"}, "electron_density_of_states_mass_mₑ": 7.6, "effective_density_of_conduction_states_at_300_K_per_cm3": 5.2e+20, "conduction_bottom_at": "zone-boundary point k = (0.5, 0.5, 0)", "distance_to_the_next_conduction_band_eV": 0.16, "hole_mass_mₑ": 1.9, "hole_masses_by_direction_mₑ": {"along b": 1.1, "along a": 2.5, "along c": 5.3}, "hole_density_of_states_mass_mₑ": 2.5, "effective_density_of_valence_states_at_300_K_per_cm3": 9.7e+19, "valence_top_at": "zone-boundary point k = (1, 0, 0)", "distance_to_the_next_valence_band_eV": 0.03}, "ground_state": {"method": "r²SCAN", "program": "our DFT code", "energy_above_hull_meV_per_atom": 0, "magnetic_order_without_4f_moments": "none"}, "notes_on_the_results": {"notes": ["Electrons, whose edge lies at the zone-boundary point k = (0.5, 0.5, 0): 0.98 mₑ along c, 30.8 along a and 75 along b, with a harmonic mean of 2.81. Their density-of-states mass, with all bands and valleys, is 7.56 mₑ. At the edge's own wavevector, the next band lies 0.33 eV higher. Among the states within 0.1 eV of the edge, that vertical distance falls to about 0.16 eV."]}, "run_times": {"this_property": ["Our DFT code, r²SCAN single point with band energies, 5 runs (22 atoms, 36 k-points): from 9 s (bands at 39 k-points) to 24 s (bands at 320 k-points) on 16 vCPUs (AMD EPYC), summing to 95 s.", "BoltzTraP2, band interpolation and Boltzmann transport (22 atoms, 8 bands, 489 irreducible k-points): 6 s on 4 vCPUs (AMD EPYC).", "Together these used 26 vCPU-minutes."]}}